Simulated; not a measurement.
{"formula": "Rb3MoO3F3", "space_group": "R3", "property": "band gap", "method": {"name": "HSE06, without phonons or spin–orbit coupling, but for the values that name the coupling", "program": "dft"}, "notes": ["Coordinates of k are in the reciprocal axes of the conventional cell."], "values": {"band_gap_eV": 5.57, "gap_type": "direct", "valence_top_at": "zone-boundary point k = (0, 0, 1.5)", "conduction_bottom_at": "zone-boundary point k = (0, 0, 1.5)", "least_direct_gap_eV": 5.57, "band_gap_with_spin_orbit_eV": 5.56}, "structure": {"cell": {"a": 6.48, "c": 15.653}, "sites": [["Rb", "3a", 0, 0, 0], ["Rb", "3a", 0, 0, 0.2435], ["Rb", "3a", 0, 0, 0.5038], ["Mo", "3a", 0, 0, 0.7535], ["O", "9b", 0.0599, 0.4678, 0.4685], ["F", "9b", 0.1367, 0.7275, 0.3262]], "relaxed_in": "r²SCAN", "starting_structure": "a calculated one from the Alexandria database"}, "ground_state": {"method": "r²SCAN", "program": "dft", "energy_above_hull_meV_per_atom": 0, "band_gap_eV": 4.43, "magnetic_order": "none"}, "notes_on_the_results": {"notes": ["The valence bands are as high at Γ, to within 0.01 eV.", "The gap with spin–orbit coupling is HSE06's, less the 0.01 eV that the coupling takes from the gap in r²SCAN on this structure."], "on_the_method": {"known_error": "In our tests on 35 oxides of early transition metals to which it gave over 4 eV, HSE06's gap was always wider than the measured one, mostly an edge of absorption, by 1.0 eV on average."}}, "run_times": {"this_property": ["HSE06 single point with band energies (10 atoms, 3×3×3 k-mesh, bands at 3 k-points): 8 s on 16 vCPUs (AMD EPYC).", "r²SCAN+SOC single point with band energies (10 atoms, 4×4×4 k-mesh, with a search for the band edges over many further k-points): 26 s on 16 vCPUs (Intel Xeon).", "Together these used 9.1 vCPU-minutes.", "Of these, the runs added for a study of the band edges with spin–orbit coupling (methods run: r²SCAN+SOC) used 6.9 vCPU-minutes.", "A calculation may also rest on runs that weren't added for it."]}}